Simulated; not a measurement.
{"formula": "Mg2VO3(PO4)", "space_group": "Cm", "property": "spin–orbit splittings at the band edges", "method": {"name": "r²SCAN with spin–orbit coupling", "program": "dft", "known_error": "In our tests on 11 semiconductors with no atom heavier than tellurium, r²SCAN's split-off energies were typically 5% under the measured ones (in Carrier and Wei, arXiv:cond-mat/0403409), while its gaps are usually too narrow, and its spin splittings have had only one test against measurement (Sakano et al., arXiv:1205.3005)."}, "notes": ["The bands, and so the gap, were made self-consistent with spin–orbit coupling, with no atom moved.", "Coordinates of k are in the reciprocal axes of the conventional cell.", "The remaining notes are on the crystal's structure and ground state.", "In our tests on thirteen oxides of pentavalent V, the gap in r²SCAN was from 13% narrower than the measured one to 30% wider, and more often wider."], "structure": {"cell": {"a": 6.391, "b": 8.445, "c": 4.736, "beta": 103.15}, "sites": [["Mg", "4b", 0, 0.1893, 0], ["V", "2a", 0.2606, 0, 0.5975], ["P", "2a", 0.7276, 0, 0.4051], ["O", "2a", 0.1166, 0, 0.2489], ["O", "2a", 0.5243, 0, 0.5332], ["O", "2a", 0.9124, 0, 0.6813], ["O", "4b", 0.227, 0.3504, 0.2229], ["O", "4b", 0.2613, 0.169, 0.7904]], "relaxed_in": "r²SCAN", "starting_structure": "a calculated one from the Open Quantum Materials Database"}, "values": {"r²SCAN_gap_without_the_coupling_eV": 3.39, "r²SCAN_gap_with_the_coupling_eV": 3.39, "valence_top_at": "zone-boundary point k = (0, 0, 0.5)", "conduction_bottom_at": "near k = (0.23, 0, −0.1)", "valence_spin_splitting_meV": 0, "valence_spin_splitting_coefficient_α_eV_Å": "under 0.05", "conduction_spin_splitting_meV": 1}, "ground_state": {"method": "r²SCAN", "program": "dft", "energy_above_hull_meV_per_atom": 8, "magnetic_order": "none"}, "notes_on_the_results": {"notes": ["Without the coupling, neither edge is a threefold level that lies clear of the other bands, so no split-off energy is given.", "Spins at the valence edge: the band's two branches lie within 1 meV of each other. Near the zone-boundary point k = (0, 0, 0.5) they have no splitting that is linear in k, or one with a coefficient under 0.05 eV Å. The fit gives about 0.010, which is too small to be resolved here.", "Spins at the conduction edge: the band's two branches lie 1.2 meV apart. The edge is a valley away from the k-points at which time reversal makes them meet, so it has no linear coefficient."]}, "run_times": {"this_property": ["r²SCAN+SOC single point with band energies (11 atoms, 80 k-points, with a search for the band edges over many further k-points): 18 s on 16 vCPUs (AMD EPYC)."]}}